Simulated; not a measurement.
{"formula": "Ba2TiPoO6", "space_group": "Fm-3m", "property": "electric field gradients and quadrupole couplings", "method": {"name": "r²SCAN", "program": "dft", "known_error": "In our tests on 74 crystals, 83 quadrupole couplings of various elements lay typically 10% from the measured ones, and within 25% four times in five, though small ones can be far off."}, "notes": ["The gradients are for atoms at rest. Vzz is the tensor's principal value of largest size. A coupling is the size of eQVzz/h, for the isotope's tabulated quadrupole moment Q (Stone, IAEA, INDC(NDS)-0833, 2021).", "Spin–orbit coupling is left out, which can move the gradients at and beside Po. In our tests it moved some heavy elements' by next to nothing, and Bi's in Bi₂Se₃ by over half.", "The remaining notes are on the crystal's structure and ground state.", "Nearly all the compounds of Po from which the hull is built are copies of like elements' compounds, so a missing competing phase is likelier than usual.", "Without spin–orbit coupling, the gap in r²SCAN of a compound of Pb, Bi or Po can be far wider than the real one, as it is in PbTe and Bi₂Te₃.", "With spin–orbit coupling a gap in r²SCAN is usually too narrow, so it needn't be nearer the real one than the gap without."], "structure": {"cell": {"a": 8.392}, "sites": [["Ba", "8c", 0.25, 0.25, 0.25], ["Ti", "4a", 0, 0, 0], ["Po", "4b", 0.5, 0.5, 0.5], ["O", "24e", 0.2352, 0, 0]], "relaxed_in": "r²SCAN", "starting_structure": "a guess, made by putting other elements into another crystal's structure, with its cell estimated from like compounds, by learned potentials and a fit to DFT's volumes"}, "values": {"sites": {"Ba": {"Vzz_1e21_V_per_m2": 0.0}, "Ti": {"Vzz_1e21_V_per_m2": 0.0}, "Po": {"Vzz_1e21_V_per_m2": 0.0}, "O": {"Vzz_1e21_V_per_m2": 4.66, "asymmetry": 0.0, "Vzz_axis": "along ⟨100⟩ (towards a neighbouring Ti)", "isotope": "17O", "quadrupole_coupling_size_MHz": 2.88, "highest_NQR_line_MHz": 0.865}}}, "ground_state": {"method": "r²SCAN", "program": "dft", "energy_above_hull_meV_per_atom": 18, "magnetic_order": "none"}, "notes_on_the_results": {"notes": ["Among the atoms of O, Vzz lies along 3 different directions.", "By Löwdin's projections, O's p orbital along the axis of Vzz holds 1.57 electrons, and the two across it 1.72 each on average. These counts move charge from anions to cations, so they compare only between sites with like neighbours, and to about 0.03 electron. In our tests an imbalance of under 0.2 electron followed the gradient poorly."]}, "run_times": {"this_property": ["r²SCAN single point with electric field gradients (10 atoms, 7×7×7 k-mesh): 11 s on 4 vCPUs (Intel Xeon).", "r²SCAN single point (10 atoms, 7×7×7 k-mesh): 15 s on 4 vCPUs (Intel Xeon).", "Together these used 1.7 vCPU-minutes."]}}